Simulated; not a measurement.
{"formula": "BaFeSi4O10", "space_group": "P2_12_12", "property": "dielectric response", "method": {"name": "r²SCAN+U (U = 2.5 eV on Fe) finite displacements for the vibrations and the Born charges, by forces and Berry phases, and HSE06 perturbation theory for the electronic permittivity, at 0 K, in its magnetic order", "program": "dft", "known_error": "In our tests of this method on magnetic insulators in which HSE06 gave a value, most of them with a U, the electronic permittivity was typically 5% from the measured one (12 crystals, whose mean errors reached 10%), and the static one typically 7% (15, many measured at room temperature, whose mean errors reached 21%)."}, "notes": ["Perturbation theory here doesn't take r²SCAN with spin, so the electronic permittivity is HSE06's, on the same structure.", "The indices and the reflectance, at normal incidence, hold well below the gap and above the vibrations, and the polarisability is by Clausius and Mossotti's relation. A single permittivity is a mean over directions, and the single index and the reflectance follow from the mean electronic permittivity. The principal indices are listed lowest first, and the birefringence is their spread.", "Tensors have x along a and y in the plane of a and b, and a Born tensor is that of the atom at its site's listed position, with a row for each direction of the field. An element's sites are numbered in the structure's order.", "The listed frequencies are harmonic, at Γ and transverse, with each degenerate set given once. Stability away from Γ wasn't calculated.", "The static permittivity is for a cell that keeps its shape, so it leaves out any part from a piezoelectric strain.", "The remaining notes are on the crystal's structure and ground state.", "In our tests on oxides, the gap in r²SCAN with a U missed measured ones by 0.5 eV on average, and was about as often too wide as too narrow.", "r²SCAN+U can choose the wrong magnetic order, or give one to a crystal that really has none."], "caution": "The crystal's structure or ground state is in some doubt; see the notes after the results.", "values": {"static_permittivity": 7.51, "electronic_permittivity": 2.59, "ionic_permittivity": 4.92, "refractive_index": 1.61, "principal_refractive_indices": [1.599, 1.611, 1.613], "birefringence": 0.013, "reflectance_below_the_gap": 0.054, "electronic_polarisability_Å3_per_formula_unit": 18.7, "static_permittivity_tensor": [[8.83, 0, 0], [0, 7.71, 0], [0, 0, 5.98]], "electronic_permittivity_tensor": [[2.6, 0, 0], [0, 2.6, 0], [0, 0, 2.56]], "born_charges_e": [{"site": "Ba", "mean": 2.66, "tensor": [[2.58, 0.31, 0], [0.3, 2.6, 0], [0, 0, 2.79]]}, {"site": "Fe", "mean": 2.09, "tensor": [[2.8, -0.05, 0], [0.02, 2.66, 0], [0, 0, 0.82]]}, {"site": "Si1", "mean": 3.37, "tensor": [[3.27, -0.17, 0.11], [0.08, 3.38, -0.03], [-0.04, 0.06, 3.45]]}, {"site": "Si2", "mean": 3.28, "tensor": [[3.32, 0.13, -0.1], [0.01, 3.28, -0.06], [0.08, 0.12, 3.24]]}, {"site": "O1", "mean": -1.86, "tensor": [[-3.04, 0.19, 0.18], [0.2, -1.28, 0.18], [0.08, 0.15, -1.27]]}, {"site": "O2", "mean": -1.75, "tensor": [[-1.72, 0.25, 0.32], [0.25, -2.0, -0.06], [0.23, 0.08, -1.54]]}, {"site": "O3", "mean": -1.8, "tensor": [[-1.17, 0.17, -0.35], [0.12, -1.21, 0.41], [-0.23, 0.34, -3.02]]}, {"site": "O4", "mean": -1.78, "tensor": [[-2.04, -0.46, 0.12], [-0.41, -1.89, 0.44], [0.12, 0.46, -1.39]]}, {"site": "O5", "mean": -1.83, "tensor": [[-1.31, 0.19, 0.24], [0.24, -2.91, -0.18], [0.19, -0.11, -1.27]]}], "infrared_active_frequencies_cm-1": [43, 44, 56, 75, 77, 83, 87, 90, 115, 118, 125, 127, 133, 146, 156, 190, 217, 218, 252, 256, 269, 281, 286, 288, 293, 309, 311, 325, 333, 336, 363, 365, 367, 382, 398, 415, 416, 432, 433, 434, 457, 460, 467, 495, 514, 529, 575, 578, 601, 646, 665, 666, 750, 758, 786, 986, 986, 987, 1019, 1028, 1032, 1039, 1068, 1080, 1089, 1119, 1128, 1145, 1156, 1177], "permittivity_that_each_adds": [0.95, 0.44, 0.16, 0.0, 0.02, 0.06, 0.13, 0.09, 0.19, 0.23, 0.27, 0.01, 0.0, 0.01, 0.17, 0.12, 0.05, 0.21, 0.0, 0.02, 0.0, 0.08, 0.05, 0.02, 0.0, 0.0, 0.01, 0.02, 0.01, 0.0, 0.0, 0.0, 0.08, 0.0, 0.04, 0.0, 0.0, 0.11, 0.3, 0.01, 0.01, 0.1, 0.06, 0.0, 0.01, 0.18, 0.06, 0.01, 0.0, 0.03, 0.08, 0.0, 0.0, 0.0, 0.0, 0.04, 0.03, 0.01, 0.0, 0.14, 0.06, 0.01, 0.06, 0.02, 0.0, 0.01, 0.0, 0.0, 0.01, 0.1], "other_optical_frequencies_cm-1": [72, 99, 113, 134, 152, 208, 242, 302, 322, 349, 372, 413, 416, 425, 456, 550, 761, 780, 966, 1015, 1058, 1095, 1132], "highest_polar_longitudinal_frequency_cm-1": 1262}, "measured": ["Measured on BaFeSi4O10 (gillespite, P4/ncc): refractive index 1.621 (at 589 nm, in the basal plane).", "Measured on BaFeSi4O10 (gillespite, P4/ncc): size of the birefringence 0.002 (single crystal, at 589 nm)."], "structure": {"cell": {"a": 7.416, "b": 7.564, "c": 8.084}, "sites": [["Ba", "2a", 0, 0, 0.0236], ["Fe", "2b", 0, 0.5, 0.81], ["Si", "4c", 0.1846, 0.2798, 0.3279], ["Si", "4c", 0.2426, 0.6844, 0.2948], ["O", "4c", 0.0274, 0.7194, 0.2731], ["O", "4c", 0.1499, 0.2762, 0.8528], ["O", "4c", 0.1923, 0.2552, 0.5263], ["O", "4c", 0.2259, 0.6266, 0.7769], ["O", "4c", 0.2251, 0.9705, 0.7194]], "relaxed_in": "r²SCAN+U (U = 2.5 eV on Fe)", "starting_structure": "a calculated one from the Materials Project"}, "ground_state": {"method": "r²SCAN+U", "program": "dft", "energy_above_hull_meV_per_atom": 0, "magnetic_order": "ferromagnetic", "kind_of_order_is_decided_in_this_method": false}, "notes_on_the_results": {"notes": ["Of the 4.92 that the ions add to the mean permittivity, 0.95 comes from the vibration at 43 cm⁻¹ (kinetic energy 61% Ba and 32% O) and 0.44 from that at 44 cm⁻¹ (61% Ba and 32% O). The polar vibrations' mean frequency, weighted by what each adds and taken over inverse squares, is 74 cm⁻¹.", "The lowest optical vibration's kinetic energy is 61% Ba and 32% O, and the highest one's 79% O and 21% Si.", "For comparison, the crystal was relaxed again and calculated wholly in PBEsol, with a U of 3.5 eV on Fe. Its volume there is 0.5% smaller. That gives a mean electronic permittivity of 2.83 and a static one of 8.19, with the lowest vibration at 39 cm⁻¹. That relaxation, and any run in PBEsol with phonons or Berry phases, count in this record's times, but not in its values.", "The remaining notes are on the crystal's structure and ground state.", "The magnetic order is undecided, since the lowest states are too close to rank with confidence.", "The gap depends on the order: in r²SCAN+U and on the same k-points, another state, with opposed spins and no net moment, has a gap that is 0.10 eV wider."]}, "run_times": {"this_property": ["r²SCAN+U finite-difference Γ-point phonons with their ground state (32 atoms, 3×3×3 k-mesh, spin-polarised): 47 min on 16 vCPUs (AMD EPYC).", "r²SCAN+U single point with Berry-phase polarisation (32 atoms, 3×3×3 k-mesh, spin-polarised): 3.4 min on 4 vCPUs (AMD EPYC).", "r²SCAN+U single point with Berry-phase polarisation, 48 runs (32 atoms, 3×3×3 k-mesh, spin-polarised): 80 s to 2.8 min each on 16 vCPUs (AMD EPYC), summing to 1.7 h.", "HSE06 single point (32 atoms, 8 k-points, spin-polarised): 2.7 min on 16 vCPUs (AMD EPYC).", "HSE06 DFPT permittivity and Born charges with their ground state (32 atoms, 8 k-points, spin-polarised): 17 min on 32 vCPUs (AMD EPYC).", "PBEsol+U single point, 2 runs (32 atoms, 3×3×3 k-mesh, spin-polarised): 35 to 38 s each on 4 vCPUs (AMD EPYC).", "PBEsol+U single point (32 atoms, 96 k-points, spin-polarised): 33 s on 16 vCPUs (AMD EPYC).", "PBEsol+U search for the lowest filling of the orbitals (32 atoms, 8 k-points, spin-polarised, light settings): 51 s on 4 vCPUs (AMD EPYC).", "PBEsol+U relaxation (32 atoms, 3×3×3 k-mesh, spin-polarised, 6 steps): 26 s on 16 vCPUs (AMD EPYC).", "PBEsol+U single point with band energies, 2 runs (32 atoms, 96 k-points, spin-polarised): 37 s (bands at 4 k-points) and 49 s (bands at 36 k-points) on 16 vCPUs (AMD EPYC).", "PBEsol+U DFPT Γ-point phonons, permittivity and Born charges with their ground state (32 atoms, 3×3×3 k-mesh, 4×4×4 k-mesh for the field's response in a reduced basis, spin-polarised): 54 min on 16 vCPUs (AMD EPYC).", "Together these used 65 vCPU-hours."]}}